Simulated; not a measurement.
{"formula": "CrHfN2", "space_group": "I4_1/amd", "property": "relaxed structure and formation energy", "method": {"name": "r²SCAN", "program": "dft", "known_error": "On magnetic metals in our tests, it missed measured formation enthalpies by 0.08 eV per atom and volumes by 2% on average. Its competing phases and elements may have used any of our builds. Put on one zero, their energies agreed within 0.13 meV per atom in nine of ten, but about one magnetic run in fifty ended in another state."}, "notes": ["A learned potential took the relaxation's first steps, and DFT finished it. No distortion of lower symmetry was looked for, except any that an order of spins or orbitals brings, so the crystal may be unstable against one.", "The values with spin–orbit coupling rest on a further run, with no atom moved and the spins started along c. All the others leave it out.", "The hull is built from a list of measured and predicted phases of these elements, in the same method. Most of those were relaxed by a learned potential and then loosely by DFT, which in a few left the potential's cell as it was.", "In our tests the cohesive energies of 22 transition metals missed by 0.4 eV per atom on average, and a compound carries its elements' errors in proportion.", "The states at the Fermi level are averaged over about 0.1 eV.", "Our list of phases has no other structure of this formula, so none was compared.", "r²SCAN can give a metal moments that are too large, or that the real one lacks, and can choose the wrong order.", "r²SCAN puts the magnetic metals Cr, Fe and Co too low in energy beside many of their compounds, so this crystal's energy above the hull may be too high."], "structure": {"origin_choice": 2, "cell": {"a": 4.419, "c": 8.648}, "sites": [["Cr", "4a", 0, 0.75, 0.125], ["Hf", "4b", 0, 0.25, 0.375], ["N", "8e", 0, 0.25, 0.1204]], "relaxed_in": "r²SCAN", "before_relaxation": {"source": "a calculated one from the Alexandria database", "space_group": "I4_1/amd", "origin_choice": 2, "cell": {"a": 4.417, "c": 8.643}, "sites": [["Cr", "4a", 0, 0.75, 0.125], ["Hf", "4b", 0, 0.25, 0.375], ["N", "8e", 0, 0.25, 0.1198]]}}, "values": {"formation_energy_eV_per_atom": -1.353, "energy_above_hull_meV_per_atom": 38, "cohesive_energy_eV_per_atom": 6.21, "band_gap_eV": 0.0, "states_at_fermi_level_per_eV_per_atom": 0.3, "unenhanced_sommerfeld_coefficient_mJ_per_K2_per_mol_of_atoms": 0.71, "density_g_per_cm3": 10.17, "volume_Å3_per_atom": 10.56, "magnetic_order": "ferromagnetic", "kind_of_order_is_decided_in_this_method": true, "net_moment_μB_per_formula_unit": 2.87, "formation_energy_with_spin_orbit_eV_per_atom": -1.351, "band_gap_with_spin_orbit_eV": 0.0, "states_at_fermi_level_with_spin_orbit_per_eV_per_atom": 0.3, "dimensions_of_bonding": 3, "is_polar": false, "nearest_neighbours_Å": {"Cr–N": 2.12, "Hf–N": 2.2}, "neighbours": {"Cr": "6 N (2 at 2.12 and 4 at 2.21 Å), 4 Cr at 3.09 Å and 8 Hf (4 at 3.09 and 4 at 3.12 Å) [CrN₆ octahedron]", "Hf": "6 N (2 at 2.20 and 4 at 2.21 Å), 8 Cr (4 at 3.09 and 4 at 3.12 Å) and 4 Hf at 3.09 Å [HfN₆ octahedron]", "N": "3 Cr (1 at 2.12 and 2 at 2.21 Å) and 3 Hf (1 at 2.20 and 2 at 2.21 Å)"}, "lowest_mixture_of_other_formulas": [{"formula": "Hf7N8", "space_group": "P-1", "share_of_atoms": 0.536, "formation_energy_eV_per_atom": -1.907, "structure_is_from": "OQMD"}, {"formula": "CrN", "space_group": "Fm-3m", "share_of_atoms": 0.429, "formation_energy_eV_per_atom": -0.862, "structure_is_from": "the Materials Project"}, {"formula": "Cr", "share_of_atoms": 0.036}], "energy_above_that_mixture_meV_per_atom": 38}, "notes_on_the_results": {"notes": ["Through its 6 N, Cr shares edges with 4 Cr and 8 Hf, and corners with 4 Cr (Cr–N–Cr 178°) and 2 Hf. Through its 6 N, Hf shares edges with 8 Cr and 4 Hf, and corners with 2 Cr and 4 Hf (Hf–N–Hf 178°).", "The formation energy is relative to antiferromagnetic bcc Cr, hcp Hf and N₂ molecules."]}, "run_times": {"relaxation_and_ground_state": ["The learned potential PET-OMat, first guess at the structure, which DFT may not use (8 atoms): 15 s on 4 vCPUs (Intel Xeon).", "r²SCAN single point, 6 runs (8 atoms): from 9 s (600 k-points, light settings) to 22 s (600 k-points, spin-polarised, light settings) on 4 vCPUs (AMD EPYC), summing to 92 s.", "r²SCAN single point, 6 runs (spin-polarised): from 10 s (16 atoms, 300 k-points, light settings) to 39 s (32 atoms, 216 k-points, light settings) on 16 vCPUs (AMD EPYC), summing to 2.1 min.", "r²SCAN relaxation, 5 runs (spin-polarised): from 10 s (8 atoms, 432 k-points, 6 steps) to 35 s (16 atoms, 512 k-points, 5 steps) on 16 vCPUs (AMD EPYC), summing to 98 s.", "r²SCAN single point with band energies (8 atoms, 1,024 k-points, bands at 307 k-points, spin-polarised): 22 s on 16 vCPUs (AMD EPYC).", "r²SCAN single point with density of states (8 atoms, 245 k-points, 1,960-point k-mesh for the density of states, spin-polarised): 12 s on 16 vCPUs (AMD EPYC).", "r²SCAN+SOC single point with density of states (8 atoms, 245 k-points, 1,960-point k-mesh for the density of states): 20 s on 16 vCPUs (AMD EPYC).", "Together these used 82 vCPU-minutes."]}}